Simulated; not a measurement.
{"film": "MoSi2", "face": "tetragonal MoSi₂(110)", "precursor": "MoF5", "co_reactants": ["SiCl4", "H2"], "about": "A calculated cycle of thermal atomic layer deposition (ALD), in growth on one face of the film itself, so it says nothing of nucleation on another material. Its values are calculated, and use a measurement only where they say so. The precursor and the process may never have been tried, and volatility wasn't calculated. * marks an adsorbed species, (g) a gas and (s) a solid. Formulas show which atoms are joined, and no multiple bonds.", "caveat": "In rev-vdW-DF2's tests of this slab with Cl, CO and an adatom, a finer k-mesh than the energies' moved an energy of adsorption by up to 0.005 eV (0.2%), a wider cell (where the site was the same) by 0.007 eV (0.3%), and more held layers by 0.04 eV (2.1%), where the percentages are of those energies' mean size. The film is taken to be this form of the crystal, though it may grow in another, or be amorphous.", "series": ["Thermal ALD on tetragonal MoSi₂(110) with SiCl4 and then H2, in which the metal's precursor changes", "Thermal ALD on tetragonal MoSi₂(110) from MoF5, in which the co-reactant changes", "Thermal ALD from MoF5 and SiCl4 and then H2, in which the film or its face changes"], "conditions": "MoF5 at 10 Pa for 2 s, then SiCl4 at 100 Pa for 10 s, then H2 at 100 Pa for 10 s, each followed by 5 s in vacuum. Single MoF5 units are in equilibrium with larger molecules, which are taken to land as such units with no barrier.", "method": {"slab": "The slab was cut from the crystal at rev-vdW-DF2's lattice (a = 3.215, c = 7.867 Å), and is 6.8 Å thick, with its lowest 50% of atoms held and Mo and Si outermost. In rev-vdW-DF2 its surface energy is 8% above that of the lowest face that was tried, (112), at chemical potentials midway between those of the film's equilibria with its two neighbouring solids.", "dft": "Plane-wave PAW DFT in our DFT code. Each adsorbed fragment and each step was calculated alone on a slab about 11 to 14 Å wide. Learned potentials proposed poses and paths, and rev-vdW-DF2 gave the structures and the adsorbates' harmonic vibrations. r²SCAN+rVV10, optB88-vdW and RPBE are single points on those. optB88-vdW is close kin to rev-vdW-DF2, so their agreement shows little. RPBE has no dispersion, and can leave a molecule unbound on those structures, which acts as a false barrier to its landing, so its kinetics means little for bulky precursors.", "network": "The steps were listed by rule: the loss of each ligand, the scissions of small fragments, chosen transfers of H and of ligands, and the ways to volatile products. A step outside that list may be faster. A metal complex or silane that any of our cycles doses is taken only in the pose in which it lands, even where a step makes it on the face. Some have a form that is lower by 0.2 to about 2 eV, so such a step can be far too slow.", "rates": "Harmonic transition-state theory, on the adsorbates' own modes less a saddle's lowest, with those under 50 cm⁻¹ raised to that, and ideal gases with their full entropy. There's no tunnelling, and equivalent paths count once. Diffusion and a molecule's landing in its adsorbed state are assumed to have no barrier. An atom joins or leaves a solid, with no barrier, as a bare adatom. On a flat face a lone one usually lies well above the solid, so the last ligand may leave more easily at a real step or island. A metal atom can also do so with one of the face's O, as at a kink, and in a further run with one halogen. Either can give etching, which may or may not be real. Where DFT's layers of a compound film's own elements, or of Al or Zn, gather into islands, atoms also pass straight between those and the solids, which can speed etching as well as growth, though a step's values are a lone adatom's. Other atoms first have to leave theirs.", "simulation": "Our own mean-field rate equations, with 15 sites a nm² and nothing fitted to measurements, ran from the clean face for up to 100 cycles. Residues can go on building up for thousands, so even a growth that isn't marked as still changing may later fall, or stop. By-products never return, one with a metal, Si or B but no C or H leaves no faster than its vapour pressure in that functional allows (where it isn't also a reactant, and the calculated solids and 100 Pa of O2 can make it up; RPBE's is often many powers of ten above the others', and can give false etching), and the face keeps its structure. In a cycle, residues stay on top and block the face, and a solid that their chemical potentials favour is only noted. The precursor was also run by itself, on the steps that all its cycles on this face share, and once more with its metal's carbides, nitrides, oxides and phosphides free to grow and one atomic layer of the film within reach. Any carbon of its own can also become graphite, with no barrier, in a third such run, and in no other. In those three its own O, and its N except on a nitride, are crowded as its other fragments are. No other solid has a surface of its own, so the model can miss the growth of an oxide that ends a real window. The cycles ended sooner only where they repeated exactly, or were very slow to integrate. Any others are marked as still changing if their deposit varied by over 5% plus 0.005 atoms a nm² in the last 30, unless they swing. A swing's mean can depend on the time steps. The metal and each calculated compound of the film's two elements can grow, with no barrier to nucleation or to mixing, though a bare metal atom reaches a compound only through its pure solid, and one atomic layer of the earlier film can react in each cycle, or in the whole of a reactant's run by itself. Many windows rest on that depth. Si or B that nothing takes up stays adsorbed, so its dose limits itself by assumption. Bare foreign adatoms that are under 1e-20 a site name no solid, unless the face also holds islands of them, or bare carbon chains.", "crowding": "A fragment's binding weakens as in DFT's layers of it, or of one with the same two or more atoms other than H, and steeply beyond the densest, which a small cell can make too sharp for a large ligand. Any other, and NH3, is raised by the layer's spreading pressure times its van der Waals footprint, and if it's volatile by at most its binding. Any attraction in DFT's layers is left out, unless single atoms gather into islands. A gas with a calculated vapour pressure counts as volatile above 1e-4 Pa, a sharp switch that can itself start or stop the growth. Only this cycle's own layers lend their curves, so another cycle on this face may crowd the same fragment differently. A molecule that may lie on top of the layer takes almost no room, so one that evaporates slowly can pile up past a layer. A metal complex's saddle is raised as its reactants are, and any other by the mean of its two sides. There are no hydrogen bonds between unlike species, so NH3 and H2O are hindered too much. In 5678 of our rev-vdW-DF2 calculations of a fragment or a saddle in a layer of another, made after this rule was chosen, the mean rise was 0.52 eV, and 0.80 eV by this rule, whose mean error was 0.50 eV (77% of the rises' mean size). 40% of those layers were of O, CO, Cl or F, and 75% on pure metals. A full layer can jam, since a step's products need their whole size in it, which can give a false lack of growth. Growth can be very sensitive to those sizes: making one residue 7% smaller cut one cycle's a hundredfold, and giving fragments that differ only in H their own sizes, in place of one, moved some onsets by over 200 K, in several functionals alike. The model also assumes that H crowds only H, that bare metal atoms crowd only each other, that a co-reactant's own O, N, halogen, Si, B, Al or Zn species crowd only each other (but for O beside a halide or oxide precursor), and that all the rest crowd each other. In DFT's layers those groups do crowd each other. The assumption stands in for a real layer's defects and for reactions on top of it, so the groups' amounts can add up to more than a real face holds. One further run has a single group."}, "checks_against_measurements": ["This model missed our pass mark against published processes (70% of each outcome right, and temperatures within 50 K, better than guessing their median and 75% in order). So did an earlier version, whose cases guided its changes. It ran at its own doses, on flat faces, and is fitted to no case, but wasn't built blind to any. Growth counted, self-limited or not, at any temperature that the paper tried, unless one foreign solid stayed favoured. The figures are rev-vdW-DF2's. Its new cases are too few for a pass. Of 6 processes that grew the metal, it grew it in 3, but all of those are just old cases with one more dose. In 6 that grew an oxide or a nitride, it grew no metal, but nothing else either. For 7 precursors, its temperatures of decomposition were a mean 219 K from the published ones (42% of the absolute temperature; +162 K with its sign), or 120 K (23%; +40 K) if their carbon can become graphite, against 85 K for guessing their median. Many of the published ones are only upper bounds, and one is disputed. On the old cases, which are no test of the changes, it grew the metal in 19 of the 24 that did (RPBE in 4, and rev-vdW-DF2 in 2 if every adsorbate crowds every other), and wrongly in 3 of the 11 that didn't. It was off by 78 K (16%; +58 K) in 18 lowest reported temperatures of growth, against 47 K for guessing, and by 267 K (50%; +255 K) in 8 of decomposition, or 126 K (24%; +37 K) with graphite, against 86 K. Temperatures outside 50 to 650 °C count as those ends, and without graphite 9 of the 15 precursors didn't decompose below 650 °C. Most of the processes that grew the metal burn the ligands of Ru, Rh or Ir, and none confirms the model's growth from a chloride, or of a silicide or an aluminide.", "The model also missed our pass mark on published processes for Co, Cu, Ni, Pt, W and four nitrides, with no silicide or aluminide among them. They were listed beforehand, but the model was then changed after runs on closely related cycles, and a few weren't calculated. In rev-vdW-DF2 it grew the metal in 13 of 15 that did (7 if every adsorbate crowds every other, and 4 in RPBE), though two of those were only a Cu precursor's own decomposition. The count stayed at 13 until more of nitrogen's steps were added, which made it 14, but that came after these results had been seen, so the gain is no test. It grew the metal in just 2 of 12 more that had been set aside as poorer tests. It grew a conducting nitride in 2 of 10 that did, and only from 450 °C. Of 28 that gave an oxide, another nitride or nothing, it wrongly grew the conductor in 11 (4 with that crowding), and nothing in 14. With O₂ or O₃ as the only co-reactant, all 12 processes of Co, Cu, Ni and W really gave oxides, but it gave the metal in 7. It was off by a mean 122 K (23% of the absolute temperature; +89 K with its sign) in 11 lowest reported temperatures of growth, most of all on the nitrides, against 79 K for guessing their median. In 11 temperatures of decomposition, many only bounds and none on Cu or Ni, it was off by 264 K (51%; +264 K), or 135 K (26%; +84 K) with graphite, against 66 K. Those figures count as 650 °C the 2 that didn't grow below that, and the 7 that didn't decompose (1 with graphite).", "Against the tabulated enthalpies of 26 whole reactions of 12 precursors (halides, carbonyls and RuO₄), for each molecule of precursor, the mean absolute error was 1.57 eV (47% of the mean size) in rev-vdW-DF2, 1.59 (47%) in r²SCAN+rVV10, 1.94 (57%) in optB88-vdW and 1.76 (52%) in RPBE. Every one was too far uphill in every method, so the methods' spread doesn't show this error. VASP repeated three of them in all but RPBE, and was a further 0.05 to 0.36 eV uphill (2% to 13% of the error). In rev-vdW-DF2, 93 differences between them of over 0.3 eV (5.1 on average) were 15% off, and 95% had the right sign. So rev-vdW-DF2 missed our pass mark (0.5 eV and 15%). For 3 that burn two precursors' ligands, the mean absolute error was 5.53 eV (8.9% of the mean size) in rev-vdW-DF2, 4.46 (7.1%) in r²SCAN+rVV10, 5.67 (9.1%) in optB88-vdW and 4.88 (7.8%) in RPBE. So rev-vdW-DF2 missed our pass mark (the same).", "Against 15 barriers of small molecules on Ru, Rh, Ir and NiAl, derived from measurements (three are those of functionals that match molecular beams, one of them RPBE), the mean absolute error was 0.41 eV (46% of the mean size) in rev-vdW-DF2, 0.50 (55%) in r²SCAN+rVV10, 0.35 (39%) in optB88-vdW and 0.16 (18%) in RPBE. On average rev-vdW-DF2 put the 7 from the gas 0.56 eV (77%) too low, the 5 splittings on the surface 0.29 eV (31%) too low and the 3 recombinations 0.28 eV (22%) too high. In rev-vdW-DF2, 29 differences between them of over 0.2 eV (0.87 on average) were 58% off, and 86% had the right sign. So rev-vdW-DF2 missed our pass mark (0.2 eV and 25%, with differences under 50% off and 85% right in sign). RPBE met it. Trends between faces are barely tested. No measured case had a halogen, a precursor or a large ligand, or was on Mo or a silicide.", "Against 9 binding energies of H, O and small molecules on Ru, Rh and Ir, derived from measurements, the mean absolute error was 0.33 eV (29% of the mean size) in rev-vdW-DF2, 0.49 (43%) in r²SCAN+rVV10, 0.33 (29%) in optB88-vdW and 0.29 (25%) in RPBE. In rev-vdW-DF2, all of them were too strong. RPBE's error is mostly that of NH₃ and two alkanes, which it binds too weakly or not at all. In rev-vdW-DF2, 7 differences between them of over 0.2 eV (0.61 on average) were 25% off, and 100% had the right sign. So rev-vdW-DF2 missed our pass mark (0.2 eV and 25%, with differences under 50% off and 85% right in sign). Trends between faces are barely tested. No measured case had a halogen, a precursor or a large ligand, or was on Mo or a compound."], "this_network": {"fragments": 50, "steps": {"with a saddle": 62, "with no saddle on their lowest proposed path": 3, "with an estimated top": 4, "dropped, since a fragment of theirs falls apart by itself": 2}, "layers": 9}, "how_steps_are_given": "Each functional's list is the reaction energy and the barrier (electronic, in eV), and log10 of the rate constant per second at 200, 300 and 400 °C. All are for the bare face, and count from reactants that lie apart, so crowding changes them. A rate is the constant times each reactant's coverage, and a landing's is for one site at its dose's pressure. The bonds and the prefactor are rev-vdW-DF2's, and the prefactor goes with the electronic barrier at 300 °C. The lists of fastest steps rank only scissions, chosen transfers and desorption, and not additions or most other reverse steps, which may be faster.", "cycle": {"simulation": "rev-vdW-DF2's at 300 °C", "outcome": "self-limited growth, off the film's composition", "its last cycle's balance for each Mo atom, to two figures, without traces but with side reactions, which an endless supply of gas can make huge": "240 MoF5(g) + 1.5 SiCl4(g) + 1.9 H2(g) → Mo(s) + 120 MoF6(g) + 120 MoF4(g) + 1.4 SiCl3F(g) + 0.058 SiF4(g) + 1.6 HCl(g) + 2.2 HF(g)", "doubt": "For its gases to leave at 300 °C, the model's crowding has to weaken their binding: MoF4's by at least 1.7 eV. On a real face they may stay, or react in another way.", "route": "One closed route along that cycle's net flows, for one unit of Mo. Others run beside it, so its net reaction needn't be the balance. On balance this route takes up no SiCl4 and H2.", "net": {"reaction": "6 MoF5(g) → Mo(s) + 5 MoF6(g)", "electronic energy, and free energy at 200, 300 and 400 °C with each gas at 1 bar, in eV": {"rev-vdW-DF2": [-3.46, -1.23, -0.79, -0.36], "r²SCAN+rVV10": [-2.6, -0.38, 0.06, 0.5], "optB88-vdW": [-3.19, -0.97, -0.53, -0.09], "RPBE": [-1.67, 0.55, 0.99, 1.43]}, "agreement": "The functionals disagree on the sign at 300 °C, where they differ by up to 1.78 eV, or 300% of its mean size.", "by_other_methods": {"about": "Enthalpy at 298 K, partly from measurement. The gases and the solid's free atoms are in each method, in Gaussians, with rev-vdW-DF2's vibrations. The atoms condense by their elements' measured enthalpies of sublimation (CRC Handbook, 2000), and a compound forms from its elements in rev-vdW-DF2. It has no spin–orbit coupling, whose lowering of a heavy atom would put deposition further downhill. No rate or simulation uses it. Against the tabulated enthalpies of 12 reductions of gaseous halides and oxides by H₂, the mean absolute error was 0.46 eV (20% of the mean size) in ωB97M-V, 0.55 (23%) in ωB97M(2) and 0.35 (15%) in CCSD(T). So ωB97M-V missed our pass mark (0.5 eV and 15%). On the 26 reactions by which the slabs' methods were checked, the mean absolute error was 0.72 eV (21% of the mean size) in ωB97M-V, 0.85 (25%) in ωB97M(2) and 0.32 (9.4%) in CCSD(T). On the 3 that burn ligands, the mean absolute error was 1.68 eV (2.7% of the mean size) in ωB97M-V, 1.68 (2.7%) in ωB97M(2) and 0.32 (2.1%) in CCSD(T) (on the 1 that gave a value). No scored case had Rh or Ir.", "enthalpy_at_25_°C_eV": {"CCSD(T)": -1.3, "ωB97M-V": -0.71, "ωB97M(2)": -1.54}}}, "doses": [{"dose": "MoF5", "sum": "6 MoF5(g) + 4 F* → 5 MoF6(g) + MoF4*", "steps": [{"step": "MoF5(g) → MoF5*", "times": "6", "rev-vdW-DF2": [-3.5, 0.0, 3.8, 3.7, 3.7], "r²SCAN+rVV10": [-3.69, 0.0, 3.6, 3.7, 3.7], "optB88-vdW": [-3.57, 0.0, 3.8, 3.7, 3.7], "RPBE": [-2.13, 0.0, 3.8, 3.7, 3.7]}, {"step": "MoF5* → MoF4* + F*", "rev-vdW-DF2": [-0.61, 0.46, 8.6, 9.4, 10.0], "r²SCAN+rVV10": [-0.61, 0.39, 9.3, 10.0, 10.5], "optB88-vdW": [-0.63, 0.42, 9.0, 9.8, 10.3], "RPBE": [-0.63, 0.36, 9.6, 10.3, 10.8], "bonds_at_the_saddle": "Mo–F 2.90 Å", "log10_prefactor": 13.4}, {"step": "MoF5* + F* → MoF6*", "times": "5", "note": "Its top is the highest of several saddles.", "rev-vdW-DF2": [1.81, 1.98, -7.5, -3.8, -1.2], "r²SCAN+rVV10": [1.55, 1.86, -6.2, -2.7, -0.3], "optB88-vdW": [1.68, 1.89, -6.4, -2.9, -0.5], "RPBE": [1.33, 1.75, -5.0, -1.7, 0.6], "bonds_at_the_saddle": "Mo–F 2.13 Å", "log10_prefactor": 13.7}, {"step": "MoF6* → MoF6(g)", "times": "5", "rev-vdW-DF2": [1.93, 1.93, -4.7, -1.2, 1.2], "r²SCAN+rVV10": [2.55, 2.55, -11.3, -6.7, -3.5], "optB88-vdW": [2.2, 2.2, -7.5, -3.6, -0.9], "RPBE": [1.13, 1.13, 3.9, 5.8, 7.1], "log10_prefactor": 15.8}]}, {"dose": "H2", "sum": "MoF4* → Mo(s) + 4 F*", "steps": [{"step": "MoF4* → MoF3* + F*", "rev-vdW-DF2": [0.12, 0.84, 3.8, 5.4, 6.5], "r²SCAN+rVV10": [-0.02, 0.72, 5.1, 6.5, 7.4], "optB88-vdW": [0.1, 0.83, 4.0, 5.5, 6.6], "RPBE": [0.0, 0.77, 4.6, 6.0, 7.0], "bonds_at_the_saddle": "Mo–F 2.34 Å", "log10_prefactor": 12.8}, {"step": "MoF3* → MoF2* + F*", "rev-vdW-DF2": [0.12, 0.72, 4.9, 6.3, 7.2], "r²SCAN+rVV10": [0.26, 0.88, 3.2, 4.8, 5.9], "optB88-vdW": [0.11, 0.72, 4.9, 6.2, 7.2], "RPBE": [0.19, 0.74, 4.7, 6.1, 7.0], "bonds_at_the_saddle": "Mo–F 3.03 Å", "log10_prefactor": 12.6}, {"step": "MoF2* → MoF* + F*", "rev-vdW-DF2": [0.3, 0.76, 5.0, 6.4, 7.4], "r²SCAN+rVV10": [0.55, 1.03, 2.1, 4.0, 5.3], "optB88-vdW": [0.28, 0.74, 5.1, 6.5, 7.5], "RPBE": [0.07, 0.56, 7.1, 8.2, 8.9], "bonds_at_the_saddle": "Mo–F 4.05 Å", "log10_prefactor": 13.1}, {"step": "MoF* → Mo* + F*", "rev-vdW-DF2": [0.8, 0.97, 2.1, 3.9, 5.2], "r²SCAN+rVV10": [0.88, 1.09, 0.9, 2.9, 4.3], "optB88-vdW": [0.79, 0.92, 2.7, 4.4, 5.6], "RPBE": [0.95, 1.14, 0.3, 2.4, 3.9], "bonds_at_the_saddle": "Mo–F 2.12 Å", "log10_prefactor": 12.5}, {"step": "Mo* → Mo(s)", "reaction_energy_eV": {"rev-vdW-DF2": -1.89, "r²SCAN+rVV10": -2.04, "optB88-vdW": -1.8, "RPBE": -1.8}}]}]}, "competing_reactions": {"fastest_steps_of_each_reactant_and_ligand": {"MoF5*": [{"step": "MoF5* → MoF4* + F*", "values": "as above"}, {"step": "MoF5* + SiCl3* → MoF4* + SiCl3F*", "rev-vdW-DF2": [-0.99, 0.83, 4.6, 6.2, 7.2], "r²SCAN+rVV10": [-1.06, 0.65, 6.5, 7.7, 8.6], "optB88-vdW": [-1.02, 0.74, 5.6, 6.9, 7.9], "RPBE": [-0.87, 0.67, 6.3, 7.6, 8.4], "bonds_at_the_saddle": "Mo–F 3.02 Å, F–Si 3.64 Å", "log10_prefactor": 13.5}, {"step": "MoF5* + Si* → MoF4* + SiF*", "rev-vdW-DF2": [-0.74, 0.9, 3.0, 4.5], "r²SCAN+rVV10": [-0.8, 1.33, -1.1, 1.4, 3.1], "optB88-vdW": [-0.72, 1.14, 1.0, 3.1, 4.6], "RPBE": [-0.86, 1.31, -0.9, 1.6, 3.3], "bonds_at_the_saddle": "Mo–F 1.99 Å, F–Si 2.37 Å", "log10_prefactor": 13.1}, {"step": "MoF5* → MoF5(g)", "rev-vdW-DF2": [3.5, 3.5, -17.8, -11.4, -7.0], "r²SCAN+rVV10": [3.69, 3.69, -19.8, -13.1, -8.4], "optB88-vdW": [3.57, 3.57, -18.5, -12.1, -7.5], "RPBE": [2.13, 2.13, -3.1, 0.7, 3.3], "log10_prefactor": 19.3}], "SiCl4*": [{"step": "SiCl4* → SiCl3* + Cl*", "rev-vdW-DF2": [-0.46, 0.29, 9.4, 9.9, 10.3], "r²SCAN+rVV10": [-0.47, 0.25, 9.8, 10.3, 10.6], "optB88-vdW": [-0.45, 0.28, 9.5, 10.0, 10.4], "RPBE": [-0.51, 0.25, 9.8, 10.3, 10.6], "bonds_at_the_saddle": "Si–Cl 4.05 Å", "log10_prefactor": 12.5}, {"step": "SiCl4* → SiCl4(g)", "rev-vdW-DF2": [1.82, 1.82, -3.1, 0.2, 2.4], "r²SCAN+rVV10": [1.62, 1.62, -0.9, 1.9, 3.9], "optB88-vdW": [1.85, 1.85, -3.3, -0.1, 2.2], "RPBE": [0.37, 0.37, 12.5, 13.0, 13.1], "log10_prefactor": 16.2}], "H2*": [{"step": "H2* → 2 H*", "rev-vdW-DF2": [0.14, 0.29, 10.7, 11.1, 11.4], "r²SCAN+rVV10": [0.21, 0.31, 10.4, 10.9, 11.2], "optB88-vdW": [0.1, 0.32, 10.4, 10.8, 11.2], "RPBE": [0.2, 0.31, 10.5, 10.9, 11.2], "bonds_at_the_saddle": "H–H 1.38 Å", "log10_prefactor": 13.6}, {"step": "H2* → H2(g)", "rev-vdW-DF2": [0.61, 0.61, 8.6, 9.6, 10.3], "r²SCAN+rVV10": [0.69, 0.69, 7.7, 8.9, 9.7], "optB88-vdW": [0.55, 0.55, 9.3, 10.1, 10.7], "RPBE": [0.38, 0.38, 11.1, 11.6, 12.0], "log10_prefactor": 15.0}, {"step": "H2* + F* → HF* + H*", "rev-vdW-DF2": [1.07, 1.12, 0.7, 2.7, 4.0], "r²SCAN+rVV10": [1.1, 1.21, -0.3, 1.9, 3.4], "optB88-vdW": [1.1, 0.3, 2.3, 3.8], "RPBE": [1.01, 1.07, 1.2, 3.1, 4.4], "bonds_at_the_saddle": "H–H 1.16 Å, H–F 1.10 Å", "log10_prefactor": 12.5}]}, "the_precursor_alone": {"about": "One dose and purge of the precursor on the clean face at 400 °C, in rev-vdW-DF2's simulation.", "gases_given_off_less_taken_up_per_nm2": {"MoF5(g)": -3000, "MoF4(g)": 1500, "MoF6(g)": 1500, "SiF4(g)": 10, "MoF3(g)": 0.027}, "left_on_each_nm2": {"MoF4*": 3.4, "F*": 0.43, "MoF3*": 0.074}, "doubt": "For its gases to leave at 400 °C, the model's crowding has to weaken their binding: MoF4's by at least 1.3 eV. On a real face they may stay, or react in another way.", "one_of_its_routes": "MoF5(g) → 1/2 MoF6(g) + 1/2 MoF4(g)", "steps": [{"step": "MoF5(g) → MoF5*", "values": "as above"}, {"step": "MoF5* → MoF4* + F*", "times": "1/2", "values": "as above"}, {"step": "MoF5* + F* → MoF6*", "times": "1/2", "values": "as above"}, {"step": "MoF6* → MoF6(g)", "times": "1/2", "values": "as above"}, {"step": "MoF4* → MoF4(g)", "times": "1/2", "rev-vdW-DF2": [4.05, 4.05, -23.3, -15.9, -10.8], "r²SCAN+rVV10": [4.04, 4.04, -23.2, -15.9, -10.7], "optB88-vdW": [4.06, 4.06, -23.4, -16.1, -10.9], "RPBE": [2.6, 2.6, -7.8, -3.2, 0.1], "log10_prefactor": 19.7}]}, "by_thermodynamics": {"about": "Each reactant's most favourable overall reaction by itself or with the film, whatever its rate, among the calculated solids and this network's gases, by rev-vdW-DF2's free energy at 300 °C.", "MoF5": {"reaction": "1.321 MoSi2(s) + MoF5(g) → 0.4643 Mo5Si3(s) + 5/4 SiF4(g)", "electronic energy, and free energy at 200, 300 and 400 °C with each gas at 1 bar, in eV": {"rev-vdW-DF2": [-5.12, -5.05, -5.04, -5.03], "r²SCAN+rVV10": [-5.42, -5.34, -5.33, -5.32], "optB88-vdW": [-5.24, -5.17, -5.16, -5.15], "RPBE": [-4.7, -4.63, -4.62, -4.61]}, "agreement": "The functionals agree on the sign at 300 °C, where they differ by up to 0.71 eV, or 14% of its mean size."}, "SiCl4": "none", "H2": "none"}, "decomposition_in_the_gas": {"method": "Single points in Gaussian bases in our DFT code, on PBE0-D3(BJ) structures, for the single steps that a search with the learned potential OrbMol-v2 found likeliest. Saddles have transition-state theory's rates, and bonds that break without one a ceiling, from rejoining at every collision. The rates are for 10 Pa of the vapour in 100 Pa of N2, and are forward ones alone, so less is lost where the products rejoin. Surfaces, chains and routes of several steps aren't counted, and can be far faster. Against 5 measured rates of silanes' and aluminium alkyls' eliminations at high pressure, the rates were off by a mean factor of 18.1 in ωB97M-V, 19.8 in PBE0-D3(BJ) and 86.0 in r²SCAN-D4. As free-energy barriers, in ωB97M-V, 8 differences between them of over 0.2 eV (0.68 on average) were 29% off, and 100% had the right sign. So ωB97M-V missed our pass mark (tenfold, with differences under 50% off and 85% right in sign). No transition metal's rate was checked, nor the slowing at low pressure. These rates aren't in the simulation.", "MoF5": {"fastest_at_400_°C": "MoF5 → MoF4 + F", "log10 of a ceiling on the calculated channels' forward rate per second at 200, 300 and 400 °C": {"ωB97M-V": [-25.5, -18.1, -12.9], "PBE0-D3(BJ)": [-25.1, -17.8, -12.7], "r²SCAN-D4": [-29.7, -21.5, -15.8], "ωB97M(2)": [-26.7, -18.9, -13.6], "CCSD(T)": [-25.3, -17.9, -12.8]}, "notes_on_the_results": {"doubts": ["The splitting of Mo2F10 or Mo3F15 isn't counted as decomposition. In ωB97M-V, 0.483% of the formula units in 10 Pa are single MoF5 at 100 °C, and 100% at 400 °C. The total lacks their reactions with each other, and the oligomers' own channels."]}}, "SiCl4": {"fastest_at_400_°C": "SiCl4 → SiCl3 + Cl", "log10 of a ceiling on the calculated channels' forward rate per second at 200, 300 and 400 °C": {"ωB97M-V": [-33.7, -25.2, -19.3], "PBE0-D3(BJ)": [-31.8, -23.6, -18.0], "r²SCAN-D4": [-31.6, -23.5, -17.9], "ωB97M(2)": [-33.3, -24.9, -19.1], "CCSD(T)": [-32.7, -24.4, -18.6]}}, "H2": {"fastest_at_400_°C": "H2 → 2 H", "log10 of a ceiling on the calculated channels' forward rate per second at 200, 300 and 400 °C": {"ωB97M-V": [-39.8, -31.6, -25.8], "PBE0-D3(BJ)": [-38.0, -30.1, -24.5], "r²SCAN-D4": [-39.4, -31.3, -25.6], "ωB97M(2)": [-39.8, -31.6, -25.8], "CCSD(T)": [-40.2, -31.9, -26.1]}}}}, "simulated_growth": {"about": "Simulated every 25 °C. Growth is the metal's atoms a nm² in the last cycle, and counts from 0.15. It's unlimited, as in chemical vapour deposition, if it's over 30 or if a dose of the precursor by itself still deposits over a quarter as much after 200 to 1,900 s of it, on the shared steps, which lack any traps or routes that this cycle's add. That deposit may then still be changing, by tenfold or more. What one reactant deposits otherwise is named at about that share, and etching is a net loss of the metal. Such rates assume an endless supply of gas. Self-limited growth needn't be saturated, since the cycle may clear the residues that stop a reactant by itself. A window is where growth is self-limited, the metal's share of the deposit is within 9 at.% of the film's, the precursor doesn't go on depositing with its residues, and no foreign solid is named. One is named only if it's favoured at the end of every dose (in unlimited growth, of the precursor's), among the elements and the incomplete set of compounds, nearly all binary, that were calculated. The face also has to hold over one atom a nm² of each of its foreign elements, even if only in whole ligands, so a solid may be favoured within a window too. Of several, the one that gains most for each of its atoms is named, though another may be more stable. Where the cycles swing, and no solid passes that test in all of them, one that passes it in over half of them is named. All four functionals put every checked deposition from a halide, a carbonyl or RuO4 too far uphill, by about half of its enthalpy's mean size, so a lack of growth, or etching, may be false even where they agree.", "doubt": "Any metal from the precursor by itself grows at this compound face's rates, though it would soon cover the face, so such growth may be false. MoF3 or MoF4 leaves as fast as its vapour pressure in the model allows at 100 to 150 °C in rev-vdW-DF2; 200 to 325 and 475 °C in r²SCAN+rVV10; 150 to 250 °C in optB88-vdW. That rate is an upper bound, and the pressure can be several powers of ten off, so any etching, onset or end of growth there is unsure. At 175 to 200 °C in rev-vdW-DF2 the cycles don't settle, but swing, and their mean is given. Such swings need the model's uniform layer, and may not be real. Up to 400 °C the film is etched as MoCl4 in only some functionals (350 to 400 °C in RPBE), so that may be their error.", "rev-vdW-DF2": {"outcomes": {"50 to 175 °C": "no growth of MoSi2", "200 to 475 °C": "self-limited growth, off the film's composition", "500 to 525 °C": "unlimited growth, off the film's composition", "550 °C": "etching", "575 to 650 °C": "etching; a dose converts or removes nearly all of the main solid within reach, so the amounts may depend on that assumed depth"}, "°C": [100, 150, 200, 250, 300, 350, 400], "Mo in a cycle": [0, 0, 0.27, 1.5, 3.7, 3.6, 3.6], "Si in a cycle": [0, 0, 0.075, 0, 0, 0, 0], "Mo from the precursor alone": [0, 0, 0, 0, 0.0084, 0.034, 0.12], "still_changing_in_the_last_cycle": "225 to 250 °C", "earlier_cycles_that_did_grow_where_the_last_doesn't,_if_ten_or_more": {"50 °C": 14}, "where_the_layer_swings_from_cycle_to_cycle_so_that_the_last_ones'_mean_is_given": "175 to 200 °C", "at_175_°C_where_the_cycles_give_no_growth": {"left_on_each_nm2": {"Cl*": 3.6, "MoF4*": 2.4, "MoF3*": 1.4, "MoCl4*": 0.33}}}, "r²SCAN+rVV10": {"outcomes": {"50 to 175 °C": "no growth of MoSi2", "200 °C": "self-limited growth, off the film's composition", "225 to 250 °C": "no growth of MoSi2", "275 to 525 °C": "self-limited growth, off the film's composition", "550 °C": "etching", "575 to 650 °C": "etching; a dose converts or removes nearly all of the main solid within reach, so the amounts may depend on that assumed depth"}, "°C": [100, 150, 200, 250, 300, 350, 400], "Mo in a cycle": [0, 0.07, 0.18, 0.1, 0.56, 3.6, 3.4], "Si in a cycle": [0.028, 0.026, 0.058, 0.031, 0, 0, 0], "Mo from the precursor alone": [0, 0, 0, 0, 0, 0, 0], "still_changing_in_the_last_cycle": "150 to 300 °C", "earlier_cycles_that_did_grow_where_the_last_doesn't,_if_ten_or_more": {"100 °C": 14, "150 °C": 29, "175 °C": 91, "225 °C": 50, "250 °C": 55}, "at_175_°C_where_the_cycles_give_no_growth": {"left_on_each_nm2": {"MoF3*": 3.5, "MoCl4*": 1.5, "Cl*": 1.3, "MoF2*": 0.67}, "most_limiting_step": "None was found within a few cycles, but making HCl* → HCl(g) ten times faster both ways helps later. Over the last 20 of 200 more cycles the mean growth is 0.1 with that haste, and 0.055 without. No other step was followed so long."}}, "optB88-vdW": {"outcomes": {"50 to 125 °C": "no growth of MoSi2", "150 to 475 °C": "self-limited growth, off the film's composition", "500 °C": "unlimited growth, off the film's composition", "525 °C": "etching", "550 to 650 °C": "etching; a dose converts or removes nearly all of the main solid within reach, so the amounts may depend on that assumed depth"}, "°C": [100, 150, 200, 250, 300, 350, 400], "Mo in a cycle": [0, 0.23, 0.35, 0.93, 3.4, 3.6, 3.6], "Si in a cycle": [0, 0, 0, 0, 0, 0, 0], "Mo from the precursor alone": [0, 0.014, 0, 0, 0.017, 0.046, 0.14], "still_changing_in_the_last_cycle": "200 to 250 °C", "at_125_°C_where_the_cycles_give_no_growth": {"left_on_each_nm2": {"Cl*": 5.2, "MoF3*": 2.8, "MoF4*": 1.2, "MoCl4*": 0.15}, "most_limiting_step": "MoF5* + F* → MoF6*, in the dose and purge of MoF5. Its barrier on the bare face is 1.89 eV. Made ten times faster both ways, it raises the growth a few cycles later from 0.025 to 0.12, the most of 12 tried that pile up no residue. Over the last 20 of 200 more cycles the mean growth is 0.17 with that haste, and 0.024 without."}}, "RPBE": {"outcomes": {"50 to 325 °C": "no growth of MoSi2", "350 to 375 °C": "etching", "400 to 650 °C": "etching; a dose converts or removes nearly all of the main solid within reach, so the amounts may depend on that assumed depth"}, "°C": [100, 150, 200, 250, 300, 350, 400], "Mo in a cycle": [0, 0, 0, 0, -0.017, -0.41, -2.6], "Si in a cycle": [0, -0.0052, 0, 0, -0.034, -0.82, -5.2], "Mo from the precursor alone": [0, 0, 0, 0, 0, 0, -0.015], "still_changing_in_the_last_cycle": "50 and 175 °C", "where_the_film_loses_almost_only_Si,_which_can't_last": "150 °C", "at_325_°C_where_the_cycles_give_no_growth": {"left_on_each_nm2": {"F*": 0.94}}}, "rev-vdW-DF2, if every adsorbate crowds every other": {"50 to 275 °C": "no growth of MoSi2", "300 to 450 °C": "self-limited growth, off the film's composition", "475 to 525 °C": "unlimited growth, off the film's composition", "550 °C": "etching", "575 to 650 °C": "etching; a dose converts or removes nearly all of the main solid within reach, so the amounts may depend on that assumed depth"}, "rev-vdW-DF2, if a metal atom can join or leave the film with one halogen, as at a kink": {"50 to 75 °C": "no growth of MoSi2", "100 to 125 °C": "unlimited growth, off the film's composition", "150 to 200 °C": "no growth of MoSi2", "225 to 300 °C": "self-limited growth, off the film's composition", "325 to 550 °C": "unlimited growth, off the film's composition", "575 to 650 °C": "etching; a dose converts or removes nearly all of the main solid within reach, so the amounts may depend on that assumed depth"}}, "one_simulated_cycle": {"about": "Cycle 9 of rev-vdW-DF2's simulation at 300 °C, on each nm². Only the largest amounts are given.", "doses": [{"dose": "MoF5", "gases_given_off_less_taken_up": {"MoF5(g)": -890, "MoF6(g)": 450, "MoF4(g)": 440, "[MoF5]2(g)": -0.0065}, "left_after_its_purge": {"MoF4*": 3.5, "Cl*": 1.0, "MoF3*": 0.18}, "change_in_solids": {}}, {"dose": "SiCl4", "gases_given_off_less_taken_up": {"SiCl4(g)": -5.4, "SiCl3F(g)": 5.2, "SiF4(g)": 0.21}, "left_after_its_purge": {"Cl*": 6.9, "F*": 3.1, "MoF4*": 1.3, "MoF3*": 0.071}, "change_in_solids": {"Mo(s)": 2.3}}, {"dose": "H2", "gases_given_off_less_taken_up": {"HF(g)": 8.2, "H2(g)": -7.1, "HCl(g)": 6.0}, "left_after_its_purge": {"Cl*": 1.0, "F*": 0.27}, "change_in_solids": {"Mo(s)": 1.4}}]}, "simulated_window_up_to_400_°C": {"rev-vdW-DF2": "none", "r²SCAN+rVV10": "none", "optB88-vdW": "none", "RPBE": "none", "agreement": "No functional has one.", "rev-vdW-DF2, if every adsorbate crowds every other": "none", "rev-vdW-DF2, if a metal atom can join or leave the film with one halogen, as at a kink": "none", "self-limited growth, without the window's other conditions": {"rev-vdW-DF2": "200 to 400 °C", "r²SCAN+rVV10": "200 and 275 to 400 °C", "optB88-vdW": "150 to 400 °C", "RPBE": "none"}}}